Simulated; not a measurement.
{"material": "amorphous SiO₂/largely crystalline HfO₂ with an oxide layer of 50% Tb and 50% Zr", "family": "dipole layers between amorphous silica and largely crystalline hafnia", "design": {"dopant": "Zr", "codopant": "Tb", "share": 50}, "added_cations_1e14_per_cm2": {"Tb": 3.63, "Zr": 3.63}, "method": "Learned potentials made this structure. NEP89 quenched the two films, and PET-MAD relaxed them, and then, with every mass set to 25 u, melted the middle of the stack at 5000 K, held it at 3200 K for 4.5 ps, cooled it to 1400 K in 9 ps and then to 100 K, and relaxed it. r²SCAN in our DFT code at 500 eV (PAW, Γ point, dipole correction) then relaxed it for up to 12 steps, towards 0.12 eV/Å. Atoms tagged 0 stayed where the potentials put them, and those tagged 2 moved as one body. The undoped stacks' and crystalline oxides' values were calculated beforehand in our DFT code, with the same PAW files. A threshold shift is the vacuum step of a blank, which is the same stack with a layer of HfO₂, less this stack's. The learned potential is poor for open 4f shells, so it melted Y in place of Tb, and only the DFT relaxation tells the two apart. There Tb is trivalent, with its 4f electrons held in the core, so their levels are left out of the gap.", "check_against_measurements": "This method missed its check: for six elements, differences between mean shifts were 0.32 V off, where 0.25 was allowed and predicting no change gives 0.44. That supports a large change's direction, and not its size. The other quantities are unchecked. No measured shift was compared for Tb. No measured shift was compared for Zr.", "limits": "There is no silicon channel, gate metal or fixed charge, and the layer was put at the interface by hand. The potentials have no explicit long-range electrostatics. PET-MAD's energies favour large dipoles more than r²SCAN's do, so it probably exaggerates differences between layers. The slab's free faces can set its gap. The melt's height is fixed by an assumed volume for each oxide, which the added thickness mostly repeats.", "note": "This is one small glass. Its step scatters from glass to glass by 0.6 to 1.2 V, depending on the layer, so only the mean of many is a prediction. A state's shares are as our DFT code divides it among the atoms, and another division would give other shares.", "caution": "Some of these results are doubtful; see the notes after them.", "zero_of_the_shifts": "The blank only adds HfO₂ to HfO₂, which should shift nothing, yet its vacuum step lies 0.26 ± 0.05 V from that of the stack with no layer, for an unknown cause. So the zero of these shifts is unsure by about that much, and those from the blank were mostly more negative than the measured ones.", "threshold_shift_of_all_cells_V": {"mean": -0.348, "standard_error": 0.06, "cells": 125, "mean_from_the_stack_with_no_layer": -0.085}, "r2SCAN": {"vacuum_step_hafnia_less_silica_eV": -0.601, "slab_gap_eV": 4.064, "highest_filled_state_shares": {"O": 0.95, "Si": 0.0, "Hf": 0.04, "Tb": 0.01, "Zr": 0.0}, "lowest_empty_state_shares": {"O": 0.38, "Si": 0.02, "Hf": 0.13, "Tb": 0.01, "Zr": 0.46}, "threshold_shift_V": -0.167, "largest_force_left_eV_per_angstrom": 0.118, "dopants": {"Tb": {"effective_coordination_number": 4.89, "oxygen_bond_angstrom": 2.277, "share_of_its_oxygens_on_Si": 0.33, "share_of_its_oxygens_on_Hf": 0.67}, "Zr": {"effective_coordination_number": 4.67, "oxygen_bond_angstrom": 2.043, "share_of_its_oxygens_on_Si": 0.5, "share_of_its_oxygens_on_Hf": 0.44}}, "Si_O_Si_bridges": 41, "oxygens_on_one_Si": 13, "O_O_bonds": 0}, "structure_from_the_learned_potentials": {"cell_angstrom": [10.5, 10.5, 29.0], "elements": "O Si Si O O Si Si O O Si O O O O O O Si Si O O O O O Si O O O O O Si O O Si Si Si O O O O O Si O Si O O Si O Si O O O O O O Si Si Si O Si O Si O O O O O Si Si Si O O O O O Hf O O O O O Hf O Hf O Hf O O O O Hf O O O O O Hf O Hf Hf O Hf O O Hf Hf O O O O Hf O O Hf O O Hf Hf O Hf Hf O Hf Hf O O O Hf O O O O Hf O Hf O O Hf Hf O O O O O O O O Tb O O O Zr O O Zr Zr Tb O O Tb O O O O O Tb Zr", "tags": "1000100101101101111100110000111110100111001011001001100111001011001001112222122121212212112222211222212112121122122112121111112121122112221111111111111111111111111111", "positions_angstrom": [[2.946, 1.379, 10.046], [0.858, 0.258, 6.48], [0.683, 7.931, 6.132], [0.767, 7.976, 7.763], [2.46, 5.186, 12.606], [5.648, 7.048, 6.387], [1.409, 3.101, 6.546], [7.636, 8.354, 15.987], [6.904, 7.275, 5.335], [5.8, 3.194, 15.081], [8.787, 7.762, 11.342], [8.52, 2.298, 8.008], [6.221, 4.534, 15.889], [3.768, 1.428, 12.601], [2.857, 6.079, 7.852], [3.36, 4.36, 16.971], [2.946, 8.004, 10.955], [1.356, 4.625, 11.581], [6.203, 9.976, 11.89], [2.205, 8.865, 9.815], [10.346, 3.455, 6.287], [1.143, 9.414, 5.598], [9.099, 5.094, 14.68], [9.409, 9.261, 11.235], [4.306, 6.373, 5.731], [8.108, 4.556, 6.786], [7.948, 8.412, 7.419], [8.141, 2.042, 5.535], [10.198, 9.293, 9.842], [7.689, 2.636, 9.423], [7.834, 5.43, 11.827], [4.174, 8.635, 11.761], [5.759, 8.381, 12.026], [8.178, 8.204, 5.799], [6.869, 0.061, 10.546], [1.36, 10.481, 8.003], [1.685, 6.778, 5.605], [4.19, 2.903, 14.844], [6.41, 9.505, 9.399], [6.61, 3.171, 13.651], [8.206, 0.493, 6.088], [6.148, 6.028, 7.535], [2.235, 6.65, 13.383], [6.993, 0.261, 7.183], [10.498, 4.576, 12.487], [2.505, 1.488, 11.667], [1.627, 2.932, 8.132], [8.802, 3.104, 6.611], [10.029, 9.441, 12.708], [5.395, 8.51, 7.116], [6.852, 3.969, 9.037], [8.554, 2.907, 10.754], [6.28, 7.816, 13.435], [9.749, 0.4, 6.602], [2.838, 5.842, 6.258], [2.512, 2.833, 9.482], [7.749, 6.614, 10.762], [6.312, 7.364, 10.866], [6.639, 9.308, 7.852], [1.596, 1.596, 5.912], [0.123, 4.955, 14.167], [2.412, 4.269, 5.973], [8.432, 0.011, 10.923], [6.594, 1.511, 9.894], [9.667, 7.594, 5.609], [8.064, 9.692, 5.094], [2.864, 5.58, 9.37], [0.899, 9.18, 8.854], [7.376, 5.182, 8.104], [8.127, 6.145, 9.223], [3.444, 6.981, 14.321], [3.542, 4.081, 9.415], [4.498, 6.6, 22.095], [4.168, 8.35, 23.906], [3.019, 10.1, 23.48], [6.976, 4.85, 23.86], [3.557, 8.627, 16.817], [9.421, 8.353, 23.903], [7.019, 10.104, 21.9], [0.812, 1.358, 20.153], [0.355, 1.35, 22.374], [5.748, 4.887, 20.253], [5.612, 4.85, 22.381], [8.578, 1.29, 19.988], [3.022, 3.1, 23.478], [1.724, 4.856, 23.856], [6.021, 3.182, 18.272], [7.025, 6.594, 21.898], [3.644, 2.733, 19.18], [7.31, 10.105, 19.746], [4.495, 3.1, 22.087], [4.494, 10.103, 22.095], [9.746, 6.604, 22.09], [1.723, 1.35, 23.846], [9.42, 4.856, 23.906], [4.503, 8.553, 18.615], [0.488, 8.393, 20.277], [8.275, 6.601, 23.483], [5.61, 1.352, 22.385], [9.418, 1.346, 23.902], [8.274, 3.101, 23.488], [2.723, 10.062, 14.468], [1.77, 3.104, 21.894], [4.833, 1.405, 18.295], [4.577, 4.714, 18.523], [7.025, 3.101, 21.902], [2.889, 8.068, 19.624], [9.746, 3.104, 22.098], [6.199, 1.75, 15.875], [1.825, 3.318, 19.775], [9.74, 10.1, 22.085], [6.979, 8.35, 23.852], [9.95, 1.374, 18.446], [1.77, 10.098, 21.893], [1.774, 6.6, 21.893], [7.416, 3.098, 19.784], [7.16, 6.536, 19.652], [4.164, 1.355, 23.906], [7.262, 10.357, 16.09], [3.022, 6.599, 23.481], [3.628, 10.449, 19.14], [1.864, 9.766, 16.223], [1.419, 6.568, 19.689], [8.591, 10.442, 17.766], [0.524, 4.792, 20.286], [0.558, 6.756, 17.995], [0.361, 4.854, 22.379], [8.271, 8.34, 19.629], [1.727, 8.352, 23.85], [8.089, 6.426, 17.821], [2.912, 5.142, 19.552], [8.273, 10.1, 23.482], [6.976, 1.355, 23.861], [1.816, 9.897, 19.828], [6.012, 10.093, 18.022], [4.166, 4.846, 23.901], [0.359, 8.354, 22.375], [5.608, 8.352, 22.382], [8.74, 2.897, 17.984], [5.945, 1.285, 20.132], [5.351, 6.653, 18.237], [0.744, 6.479, 14.111], [0.824, 10.162, 18.081], [8.641, 10.427, 14.679], [0.188, 8.769, 15.718], [1.38, 5.36, 10.119], [5.195, 7.663, 15.315], [8.234, 4.857, 19.885], [1.881, 7.628, 12.122], [0.9, 1.12, 15.622], [8.246, 3.642, 12.6], [1.072, 3.96, 14.971], [3.442, 1.13, 16.615], [4.235, 0.776, 14.542], [10.393, 0.772, 13.9], [9.501, 8.186, 17.754], [9.469, 2.411, 13.596], [1.171, 0.909, 12.256], [8.218, 4.634, 16.755], [5.533, 9.842, 15.083], [1.801, 3.1, 11.06], [1.052, 2.776, 17.949], [5.822, 8.468, 20.228], [3.596, 6.679, 10.251], [9.081, 8.179, 14.309], [2.282, 2.949, 16.233]]}, "structure_after_r2SCAN": {"cell_angstrom": [10.5, 10.5, 29.0], "elements": "O Si Si O O Si Si O O Si O O O O O O Si Si O O O O O Si O O O O O Si O O Si Si Si O O O O O Si O Si O O Si O Si O O O O O O Si Si Si O Si O Si O O O O O Si Si Si O O O O O Hf O O O O O Hf O Hf O Hf O O O O Hf O O O O O Hf O Hf Hf O Hf O O Hf Hf O O O O Hf O O Hf O O Hf Hf O Hf Hf O Hf Hf O O O Hf O O O O Hf O Hf O O Hf Hf O O O O O O O O Tb O O O Zr O O Zr Zr Tb O O Tb O O O O O Tb Zr", "tags": "1000100101101101111100110000111110100111001011001001100111001011001001112222122121212212112222211222212112121122122112121111112121122112221111111111111111111111111111", "positions_angstrom": [[2.945, 1.346, 9.927], [0.858, 0.258, 6.48], [0.683, 7.931, 6.132], [0.767, 7.976, 7.763], [2.374, 5.108, 12.525], [5.648, 7.048, 6.387], [1.409, 3.101, 6.546], [7.526, 8.324, 15.794], [6.904, 7.275, 5.335], [5.566, 3.139, 14.769], [8.698, 7.774, 11.302], [8.52, 2.298, 8.008], [5.976, 4.508, 15.546], [3.708, 1.281, 12.418], [2.857, 6.079, 7.852], [3.138, 4.347, 16.634], [2.907, 7.982, 10.956], [1.289, 4.564, 11.479], [6.169, 9.938, 11.87], [2.174, 8.885, 9.844], [10.346, 3.455, 6.287], [1.143, 9.414, 5.598], [8.926, 5.064, 14.429], [9.375, 9.249, 11.149], [4.306, 6.373, 5.731], [8.108, 4.556, 6.786], [7.948, 8.412, 7.419], [8.141, 2.042, 5.535], [10.123, 9.272, 9.745], [7.682, 2.63, 9.405], [7.747, 5.438, 11.757], [4.132, 8.602, 11.774], [5.723, 8.339, 11.981], [8.178, 8.204, 5.799], [6.834, 0.072, 10.55], [1.36, 10.481, 8.003], [1.685, 6.778, 5.605], [3.965, 2.809, 14.582], [6.408, 9.522, 9.39], [6.384, 3.123, 13.35], [8.206, 0.493, 6.088], [6.148, 6.028, 7.535], [2.139, 6.56, 13.306], [6.993, 0.261, 7.183], [10.396, 4.535, 12.312], [2.429, 1.404, 11.522], [1.627, 2.932, 8.132], [8.802, 3.104, 6.611], [10.047, 9.376, 12.589], [5.395, 8.51, 7.116], [6.852, 3.969, 9.037], [8.599, 2.898, 10.685], [6.289, 7.711, 13.344], [9.749, 0.4, 6.602], [2.838, 5.842, 6.258], [2.55, 2.826, 9.435], [7.68, 6.619, 10.704], [6.239, 7.363, 10.763], [6.639, 9.308, 7.852], [1.596, 1.596, 5.912], [-0.03, 4.9, 13.981], [2.412, 4.269, 5.973], [8.401, 0.015, 10.911], [6.575, 1.528, 9.905], [9.667, 7.594, 5.609], [8.064, 9.692, 5.094], [2.864, 5.558, 9.355], [0.899, 9.18, 8.854], [7.376, 5.182, 8.104], [8.134, 6.159, 9.189], [3.368, 6.866, 14.217], [3.576, 4.076, 9.387], [4.222, 6.566, 21.772], [3.892, 8.315, 23.583], [2.743, 10.066, 23.158], [6.701, 4.816, 23.537], [3.343, 8.57, 16.549], [9.145, 8.318, 23.581], [6.743, 10.069, 21.578], [0.559, 1.322, 19.855], [0.08, 1.316, 22.051], [5.463, 4.891, 19.921], [5.336, 4.815, 22.059], [8.338, 1.246, 19.708], [2.746, 3.065, 23.155], [1.448, 4.821, 23.534], [5.796, 3.146, 17.945], [6.749, 6.56, 21.576], [3.401, 2.716, 18.846], [7.082, 10.069, 19.451], [4.219, 3.066, 21.764], [4.218, 10.068, 21.773], [9.471, 6.569, 21.768], [1.447, 1.316, 23.524], [9.144, 4.821, 23.584], [4.248, 8.537, 18.347], [0.214, 8.354, 19.932], [7.999, 6.566, 23.161], [5.334, 1.318, 22.062], [9.142, 1.312, 23.579], [7.998, 3.067, 23.166], [2.503, 10.008, 14.222], [1.494, 3.07, 21.571], [4.603, 1.363, 18.024], [4.332, 4.686, 18.194], [6.75, 3.066, 21.579], [2.633, 8.036, 19.327], [9.47, 3.07, 21.775], [6.015, 1.698, 15.545], [1.58, 3.298, 19.473], [9.464, 10.066, 21.762], [6.703, 8.316, 23.529], [9.731, 1.334, 18.166], [1.494, 10.063, 21.57], [1.498, 6.565, 21.571], [7.173, 3.045, 19.48], [6.895, 6.5, 19.341], [3.888, 1.32, 23.583], [7.076, 10.308, 15.81], [2.746, 6.565, 23.159], [3.389, 10.415, 18.874], [1.657, 9.666, 15.969], [1.171, 6.528, 19.365], [8.372, 10.414, 17.49], [0.267, 4.758, 19.957], [0.358, 6.697, 17.654], [0.085, 4.82, 22.056], [8.005, 8.3, 19.338], [1.451, 8.318, 23.528], [7.84, 6.363, 17.534], [2.656, 5.11, 19.207], [7.998, 10.065, 23.16], [6.7, 1.32, 23.538], [1.567, 9.853, 19.53], [5.786, 10.063, 17.739], [3.891, 4.812, 23.578], [0.084, 8.319, 22.053], [5.332, 8.317, 22.059], [8.514, 2.839, 17.707], [5.698, 1.259, 19.83], [5.107, 6.64, 17.835], [0.631, 6.399, 13.992], [0.596, 10.124, 17.787], [8.434, 10.371, 14.379], [-0.008, 8.724, 15.44], [1.358, 5.313, 10.029], [5.121, 7.474, 15.258], [7.958, 4.811, 19.596], [1.81, 7.569, 12.066], [0.715, 1.06, 15.405], [8.104, 3.623, 12.495], [0.866, 3.859, 14.764], [3.257, 1.042, 16.364], [4.071, 0.644, 14.349], [10.228, 0.723, 13.707], [9.276, 8.142, 17.474], [9.295, 2.397, 13.502], [1.051, 0.905, 12.074], [7.973, 4.555, 16.477], [5.353, 9.7, 14.891], [1.798, 3.061, 10.975], [0.821, 2.73, 17.668], [5.567, 8.398, 19.92], [3.563, 6.669, 10.244], [8.868, 8.085, 14.039], [2.097, 2.863, 15.99]]}, "notes_on_the_results": {"known_limit": "Where our DFT code holds a lanthanide's 4f shell in the core, it uses pslibrary's PAW files with an added f projector. That projector was set by agreement with VASP, so a repeat in VASP isn't wholly independent. "}, "run_times": ["melt and quench of 2 cells with the learned potential PET-MAD, 64 runs (166 atoms): 2,493 to 5,575 s each on 4 vCPUs (AMD EPYC, Intel Xeon).", "r²SCAN relaxation in our DFT code, 127 runs (166 atoms): 112 to 939 s each on 16 vCPUs (AMD EPYC, Intel Xeon).", "HSE06 single point in our DFT code, 4 runs (166 atoms): 434 to 899 s each on 16 vCPUs (AMD EPYC, Intel Xeon)."]}